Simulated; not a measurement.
{"formula": "Pd2Si", "space_group": "P-62m", "property": "plasma frequency and Fermi velocity", "method": {"name": "r²SCAN", "program": "The DFT code and BoltzTraP2 26.3.1", "known_error": "In our tests on 28 metals, its plasma frequencies missed the measured ones by 13% in the median and were mostly too high, most of all in the magnets Fe and FeSn, at 1.7 and 2.6 times the measured."}, "notes": ["BoltzTraP2 interpolated the bands from 336 irreducible k-points. The sums over the Fermi surface are at 300 K, without spin–orbit coupling. The plasma frequency is Drude's, unscreened. All electrons are taken to have one mean free path λ, which isn't calculated. Correlations that make electrons heavier are left out."], "values": {"plasma_frequency_eV": 4.45, "rms_fermi_velocity_1e5_m_per_s": 7.44, "resistivity_times_mean_free_path_1e-16_ohm_m2": 18.9, "lowest_plasma_frequency_eV": 4.19, "highest_plasma_frequency_eV": 4.93, "resistivity_times_mean_free_path_along_best_axis_1e-16_ohm_m2": 14.7, "resistivity_times_mean_free_path_along_worst_axis_1e-16_ohm_m2": 22.0}, "measured": ["Measured: plasma energy 2.8 eV (Drude fit to optical constants)."], "structure": {"cell": {"a": 6.464, "c": 3.509}, "sites": [["Pd", "3f", 0.3937, 0, 0], ["Pd", "3g", 0.7354, 0, 0.5], ["Si", "1a", 0, 0, 0], ["Si", "2d", "1/3", "2/3", 0.5]], "relaxed_in": "r²SCAN", "starting_structure": "a measured one from the Crystallography Open Database"}, "ground_state": {"method": "r²SCAN", "program": "dft", "energy_above_hull_meV_per_atom": 0, "magnetic_order": "none"}, "notes_on_the_results": {"notes": ["The plasma frequency is 4.19 eV in the ab plane and 4.93 along c, with a root mean square of 4.45.", "The resistivity times λ is 22.0 × 10⁻¹⁶ Ω m² in the ab plane and 14.7 along c, with a harmonic mean of 18.9."]}, "run_times": {"this_property": ["r²SCAN single point with band energies, 2 runs (9 atoms, 396 k-points): 19 s (bands at 56 k-points) and 30 s (bands at 140 k-points) on 4 vCPUs (AMD EPYC).", "r²SCAN single point with band energies, 3 runs (9 atoms, 396 k-points): from 11 s (bands at 320 k-points) to 13 s (bands at 336 k-points) on 16 vCPUs (AMD EPYC), summing to 36 s.", "BoltzTraP2, band interpolation and Boltzmann transport, 3 runs (9 atoms, 4 bands): from 6 s (140 irreducible k-points) to 9 s (336 irreducible k-points) on 4 vCPUs (AMD EPYC), summing to 22 s.", "Together these used 14 vCPU-minutes."]}}